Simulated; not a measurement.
{"material": "Cu(111) on IrO₂(101) (rutile structure)", "family": "metal films on metallic oxides", "design": {"metal": "Cu(111)", "substrate": "IrO2(101)"}, "interface": "Cu(111) on IrO₂(101) (rutile structure)", "metal_structure": "fcc", "model": "A clean film on a clean face, at 0 K. It is strained to a common cell with at least six of its atoms to a layer, and never to a smaller one or a multiple of that, even where the two lattices match, so it usually meets the face at many different sites. The work of adhesion is the work to part them, or twice the metal's surface energy if that is less. The contact angle follows from it by the Young–Dupré equation.", "method": "r²SCAN+rVV10 with PAW at 450 eV, in the DFT code. The learned potential PET-MAD searched for the face's reconstruction and the film's placing, and DFT relaxed the lowest that it found, with the ceramic's lower half held and the film's outer layers rigid. There is no dipole correction. Each material's crystal and surface energy, and an insulator's band edges, were calculated once beforehand, and aren't among this design's timed runs.", "check_against_measurements": {"summary": "No measurement of wetting was found for these crystals, so the values are unchecked. On insulating oxides and halides, the same method's changes were 0.73 J/m² off, against 0.84 for predicting none.", "properties": {}}, "known_limit": "There is no Hubbard U, and no spin unless the metal is a magnet, so the oxide's metal ions at the cut face may be poorly described.", "work_of_adhesion_J_per_m2": 2.39, "work_to_part_J_per_m2": 2.39, "work_to_part_before_sides_relax_J_per_m2": 3.09, "work_to_part_by_PET_MAD_J_per_m2": 1.98, "contact_angle_degrees": 73, "metal_surface_energy_J_per_m2": 1.85, "ceramic_surface_energy_mean_of_both_faces_J_per_m2": 2.29, "first_layer_above_highest_ceramic_atom_angstrom": 1.56, "first_layer_to_nearest_ceramic_atom": {"Cu–O": {"least_angstrom": 1.94, "mean_angstrom": 2.11}, "Cu–Ir": {"least_angstrom": 2.59, "mean_angstrom": 2.74}}, "in_the_top_angstrom_of_a_cell_of_the_bare_face": "2 O and 2 Ir", "area_angstrom2": 49.0, "film_principal_strains": [0.0618, -0.0663], "angle_as_laid_between_film_shortest_in_plane_bond_and_face_shortest_repeat_degrees": 13.8, "k_mesh": [4, 4, 1], "crystals": ["IrO₂ is indexed in P42/mnm, with a = 4.473 Å, c = 3.159 Å, as DFT relaxed it. It started from the Crystallography Open Database's entry 2101854, which PET-MAD relaxed first."], "structure_relaxed_by_PET_MAD": {"cell_angstrom": [[-5.476, 4.473, 0.0], [-5.476, -4.473, 0.0], [0.0, 0.0, 28.086]], "elements": ["O", "O", "O", "O", "Ir", "Ir", "Ir", "Ir", "O", "O", "O", "O", "O", "O", "O", "O", "Ir", "Ir", "Ir", "Ir", "O", "O", "O", "O", "O", "O", "O", "O", "Ir", "Ir", "Ir", "Ir", "O", "O", "O", "O", "O", "O", "O", "O", "Ir", "Ir", "Ir", "Ir", "O", "O", "O", "O", "Cu", "Cu", "Cu", "Cu", "Cu", "Cu", "Cu", "Cu", "Cu", "Cu", "Cu", "Cu", "Cu", "Cu", "Cu", "Cu", "Cu", "Cu", "Cu", "Cu", "Cu", "Cu", "Cu", "Cu", "Cu", "Cu", "Cu", "Cu", "Cu", "Cu", "Cu", "Cu", "Cu", "Cu", "Cu", "Cu"], "positions_angstrom": [[-4.79, 3.115, 5.5], [-4.79, -1.358, 5.5], [-7.529, -0.879, 5.5], [-2.052, -0.879, 5.5], [-3.577, -0.105, 6.265], [-9.053, -0.105, 6.265], [-6.315, -2.132, 6.265], [-6.315, 2.341, 6.265], [-2.476, 1.36, 7.021], [-7.952, 1.36, 7.021], [-5.214, 0.876, 7.021], [-5.214, -3.597, 7.021], [-6.599, -1.388, 8.056], [-6.599, 3.085, 8.056], [-9.337, -0.848, 8.056], [-3.861, -0.848, 8.056], [-5.468, 0.021, 8.81], [-5.468, -4.452, 8.81], [-2.73, 2.215, 8.81], [-8.206, 2.215, 8.81], [-4.339, 1.381, 9.618], [-4.339, -3.092, 9.618], [-1.601, 0.856, 9.618], [-7.077, 0.856, 9.618], [-8.411, -1.385, 10.613], [-2.933, -1.39, 10.619], [-5.673, -0.849, 10.615], [-5.671, 3.625, 10.619], [-1.81, -0.0, 11.42], [-7.285, 0.003, 11.412], [-4.543, 2.233, 11.411], [-4.546, -2.233, 11.416], [-6.169, -3.073, 12.171], [-6.169, 1.4, 12.166], [-3.429, 0.838, 12.164], [-8.904, 0.845, 12.176], [-4.731, 3.061, 13.218], [-4.744, -1.408, 13.228], [-7.487, -0.83, 13.214], [-1.996, -0.824, 13.242], [-3.636, -0.039, 14.05], [-9.103, -0.017, 14.028], [-6.379, -2.21, 14.017], [-6.356, 2.261, 14.034], [-2.517, 1.409, 14.804], [-8.006, 1.45, 14.803], [-5.309, 0.761, 14.79], [-5.285, -3.678, 14.77], [-6.315, -0.444, 16.115], [-9.434, 3.244, 16.422], [-7.079, 2.367, 16.536], [-8.345, -1.683, 16.185], [-11.192, 1.709, 16.487], [-8.724, 0.668, 16.518], [-10.214, -3.154, 16.578], [-13.165, 0.284, 16.426], [-10.704, -0.757, 16.127], [-7.365, 0.754, 18.495], [-5.0, -0.233, 18.48], [-8.048, 3.309, 18.519], [-9.231, -0.735, 18.402], [-6.826, -1.706, 18.363], [-9.817, 1.758, 18.497], [-11.086, -2.154, 18.536], [-8.654, -3.176, 18.487], [-11.662, 0.272, 18.438], [-8.399, 1.808, 20.53], [-5.965, 0.814, 20.53], [-3.531, -0.18, 20.53], [-10.224, 0.318, 20.53], [-7.79, -0.677, 20.53], [-5.356, -1.671, 20.53], [-12.05, -1.174, 20.53], [-9.616, -2.168, 20.53], [-7.182, -3.162, 20.53], [-6.37, -0.511, 22.586], [-9.413, 2.968, 22.586], [-6.979, 1.974, 22.586], [-8.196, -2.002, 22.586], [-11.238, 1.477, 22.586], [-8.804, 0.483, 22.586], [-10.021, -3.493, 22.586], [-13.064, -0.014, 22.586], [-10.63, -1.008, 22.586]]}, "structure_relaxed_by_DFT": {"cell_angstrom": [[-5.476, 4.473, 0.0], [-5.476, -4.473, 0.0], [0.0, 0.0, 28.086]], "elements": ["O", "O", "O", "O", "Ir", "Ir", "Ir", "Ir", "O", "O", "O", "O", "O", "O", "O", "O", "Ir", "Ir", "Ir", "Ir", "O", "O", "O", "O", "O", "O", "O", "O", "Ir", "Ir", "Ir", "Ir", "O", "O", "O", "O", "O", "O", "O", "O", "Ir", "Ir", "Ir", "Ir", "O", "O", "O", "O", "Cu", "Cu", "Cu", "Cu", "Cu", "Cu", "Cu", "Cu", "Cu", "Cu", "Cu", "Cu", "Cu", "Cu", "Cu", "Cu", "Cu", "Cu", "Cu", "Cu", "Cu", "Cu", "Cu", "Cu", "Cu", "Cu", "Cu", "Cu", "Cu", "Cu", "Cu", "Cu", "Cu", "Cu", "Cu", "Cu"], "positions_angstrom": [[-4.79, 3.115, 5.5], [-4.79, -1.358, 5.5], [-7.529, -0.879, 5.5], [-2.052, -0.879, 5.5], [-3.577, -0.105, 6.265], [-9.053, -0.105, 6.265], [-6.315, -2.132, 6.265], [-6.315, 2.341, 6.265], [-2.476, 1.36, 7.021], [-7.952, 1.36, 7.021], [-5.214, 0.876, 7.021], [-5.214, -3.597, 7.021], [-6.599, -1.388, 8.056], [-6.599, 3.085, 8.056], [-9.337, -0.848, 8.056], [-3.861, -0.848, 8.056], [-5.468, 0.021, 8.81], [-5.468, -4.452, 8.81], [-2.73, 2.215, 8.81], [-8.206, 2.215, 8.81], [-4.339, 1.381, 9.618], [-4.339, -3.092, 9.618], [-1.601, 0.856, 9.618], [-7.077, 0.856, 9.618], [-8.41, -1.394, 10.605], [-2.935, -1.396, 10.609], [-5.674, -0.84, 10.607], [-5.672, 3.633, 10.608], [-1.818, -0.001, 11.407], [-7.293, 0.003, 11.399], [-4.55, 2.235, 11.4], [-4.555, -2.233, 11.402], [-6.184, -3.07, 12.154], [-6.185, 1.404, 12.146], [-3.445, 0.835, 12.15], [-8.916, 0.845, 12.155], [-4.749, 3.064, 13.193], [-4.763, -1.409, 13.207], [-7.503, -0.827, 13.192], [-2.014, -0.824, 13.214], [-3.641, -0.043, 14.02], [-9.11, -0.012, 13.999], [-6.388, -2.21, 13.996], [-6.361, 2.26, 14.0], [-2.512, 1.381, 14.786], [-7.997, 1.429, 14.782], [-5.299, 0.784, 14.766], [-5.274, -3.65, 14.765], [-6.298, -0.414, 16.115], [-9.408, 3.245, 16.345], [-7.07, 2.359, 16.494], [-8.311, -1.674, 16.155], [-11.197, 1.742, 16.476], [-8.738, 0.684, 16.488], [-10.183, -3.132, 16.527], [-13.124, 0.286, 16.406], [-10.693, -0.738, 16.13], [-7.349, 0.751, 18.433], [-4.991, -0.236, 18.407], [-8.041, 3.309, 18.46], [-9.228, -0.732, 18.358], [-6.828, -1.702, 18.342], [-9.801, 1.761, 18.452], [-11.081, -2.152, 18.476], [-8.653, -3.18, 18.434], [-11.654, 0.28, 18.405], [-8.378, 1.803, 20.464], [-5.944, 0.809, 20.464], [-3.51, -0.185, 20.464], [-10.204, 0.312, 20.464], [-7.77, -0.682, 20.464], [-5.336, -1.676, 20.464], [-12.029, -1.179, 20.464], [-9.595, -2.173, 20.464], [-7.161, -3.168, 20.464], [-6.35, -0.517, 22.52], [-9.392, 2.962, 22.52], [-6.958, 1.968, 22.52], [-8.175, -2.008, 22.52], [-11.218, 1.471, 22.52], [-8.784, 0.477, 22.52], [-10.001, -3.499, 22.52], [-13.043, -0.02, 22.52], [-10.609, -1.014, 22.52]]}, "run_times": ["search of a film's placings with PET-MAD (84 atoms): 85 s on 16 vCPUs (AMD EPYC).", "r²SCAN+rVV10 relaxation of a slab, 5 runs (36 to 84 atoms): 45 to 190 s each on 16 vCPUs (AMD EPYC)."]}